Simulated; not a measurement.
{"formula": "As2Se3", "space_group": "C2/m", "property": "shifts of the vibrations at Γ with pressure", "method": {"name": "harmonic modes at Γ, from force constants by displacements in r²SCAN+rVV10, in cells with 2% less and more volume, with the shape and atoms relaxed", "program": "The DFT code, with our own scripts for the modes and their slopes", "known_error": "In our tests on 14 insulators without moments, half of 62 measured slopes, all under 10 cm⁻¹ per GPa, were met within 0.4, and nine in ten within 1.1."}, "notes": ["A Grüneisen parameter is −d ln ν/d ln V, and a slope is that times the frequency over the bulk modulus, both at zero pressure and 0 K.", "Under 50 cm⁻¹ neither a Grüneisen parameter nor a slope counts as a value, since a small error in the forces can change them much.", "In our tests, two codes' Grüneisen parameters differed by up to 0.15 for lines above 170 cm⁻¹, and mostly by up to 0.4 for those from 90 to 150, and none under 90 was compared. For a line near 90 cm⁻¹ that pressure softens fast, they were −5.9 and −4.4.", "Polar modes are taken at their transverse frequencies.", "The cell's angles change too, so the axes' changes needn't add up to the volume's.", "The remaining notes are on the crystal's structure and ground state.", "The measured crystal that matches it was made under high pressure, and may be only metastable at normal pressure.", "A real form can lie above another if it is made at high pressure or temperature. DFT can also misrank two forms, as r²SCAN puts rutile above anatase, and hcp Co above bcc."], "caution": "The crystal's structure or ground state is in some doubt; see the notes after the results.", "values": {"highest_mode_slope_cm-1_per_GPa": 0.2, "highest_mode_gruneisen_parameter": 0.02, "least_gruneisen_parameter_of_modes_from_50_cm-1": -0.4, "modes": [{"frequency_cm-1": 45, "symmetry": "Bu", "allowed_in": "infrared", "gruneisen_parameter": null, "slope_cm-1_per_GPa": null, "kinetic_energy_and_motion": "Se 61%, As 39%"}, {"frequency_cm-1": 47, "symmetry": "Ag", "allowed_in": "Raman", "gruneisen_parameter": null, "slope_cm-1_per_GPa": null, "kinetic_energy_and_motion": "Se 63%, As 37%"}, {"frequency_cm-1": 59, "symmetry": "Ag", "allowed_in": "Raman", "gruneisen_parameter": 2.0, "slope_cm-1_per_GPa": 4.9, "kinetic_energy_and_motion": "Se 65%, As 35%"}, {"frequency_cm-1": 59, "symmetry": "Bg", "allowed_in": "Raman", "gruneisen_parameter": 1.6, "slope_cm-1_per_GPa": 3.9, "kinetic_energy_and_motion": "As 56%, Se 44%"}, {"frequency_cm-1": 70, "symmetry": "Au", "allowed_in": "infrared", "gruneisen_parameter": 1.3, "slope_cm-1_per_GPa": 3.8, "kinetic_energy_and_motion": "As 63%, Se 37%"}, {"frequency_cm-1": 84, "symmetry": "Ag", "allowed_in": "Raman", "gruneisen_parameter": 1.1, "slope_cm-1_per_GPa": 3.9, "kinetic_energy_and_motion": "Se 54%, As 46%"}, {"frequency_cm-1": 89, "symmetry": "Bg", "allowed_in": "Raman", "gruneisen_parameter": 0.5, "slope_cm-1_per_GPa": 1.9, "kinetic_energy_and_motion": "Se 74%, As 26%"}, {"frequency_cm-1": 91, "symmetry": "Au", "allowed_in": "infrared", "gruneisen_parameter": 1.2, "slope_cm-1_per_GPa": 4.5, "kinetic_energy_and_motion": "Se 61%, As 39%; stretches As–Se"}, {"frequency_cm-1": 92, "symmetry": "Bu", "allowed_in": "infrared", "gruneisen_parameter": 0.6, "slope_cm-1_per_GPa": 2.4, "kinetic_energy_and_motion": "Se 60%, As 40%"}, {"frequency_cm-1": 102, "symmetry": "Bg", "allowed_in": "Raman", "gruneisen_parameter": 1.8, "slope_cm-1_per_GPa": 7.5, "kinetic_energy_and_motion": "As 74%, Se 26%; stretches As–Se"}, {"frequency_cm-1": 111, "symmetry": "Ag", "allowed_in": "Raman", "gruneisen_parameter": 0.5, "slope_cm-1_per_GPa": 2.3, "kinetic_energy_and_motion": "As 51%, Se 49%; stretches As–Se"}, {"frequency_cm-1": 123, "symmetry": "Bu", "allowed_in": "infrared", "gruneisen_parameter": -0.4, "slope_cm-1_per_GPa": -2.2, "kinetic_energy_and_motion": "Se 70%, As 30%"}, {"frequency_cm-1": 132, "symmetry": "Ag", "allowed_in": "Raman", "gruneisen_parameter": 0.2, "slope_cm-1_per_GPa": 1.0, "kinetic_energy_and_motion": "Se 67%, As 33%"}, {"frequency_cm-1": 136, "symmetry": "Bu", "allowed_in": "infrared", "gruneisen_parameter": 0.4, "slope_cm-1_per_GPa": 2.4, "kinetic_energy_and_motion": "Se 91%"}, {"frequency_cm-1": 141, "symmetry": "Au", "allowed_in": "infrared", "gruneisen_parameter": 0.2, "slope_cm-1_per_GPa": 1.2, "kinetic_energy_and_motion": "Se 87%"}, {"frequency_cm-1": 148, "symmetry": "Bg", "allowed_in": "Raman", "gruneisen_parameter": 0.4, "slope_cm-1_per_GPa": 2.5, "kinetic_energy_and_motion": "Se 99%"}, {"frequency_cm-1": 153, "symmetry": "Au", "allowed_in": "infrared", "gruneisen_parameter": 0.0, "slope_cm-1_per_GPa": 0.1, "kinetic_energy_and_motion": "Se 54%, As 46%; stretches As–Se"}, {"frequency_cm-1": 157, "symmetry": "Ag", "allowed_in": "Raman", "gruneisen_parameter": 0.2, "slope_cm-1_per_GPa": 1.4, "kinetic_energy_and_motion": "Se 93%"}, {"frequency_cm-1": 158, "symmetry": "Bg", "allowed_in": "Raman", "gruneisen_parameter": -0.2, "slope_cm-1_per_GPa": -1.3, "kinetic_energy_and_motion": "Se 56%, As 44%; stretches As–Se"}, {"frequency_cm-1": 175, "symmetry": "Ag", "allowed_in": "Raman", "gruneisen_parameter": 0.21, "slope_cm-1_per_GPa": 1.6, "kinetic_energy_and_motion": "Se 89%"}, {"frequency_cm-1": 184, "symmetry": "Bu", "allowed_in": "infrared", "gruneisen_parameter": -0.24, "slope_cm-1_per_GPa": -1.9, "kinetic_energy_and_motion": "Se 75%, As 25%"}, {"frequency_cm-1": 217, "symmetry": "Bu", "allowed_in": "infrared", "gruneisen_parameter": -0.15, "slope_cm-1_per_GPa": -1.4, "kinetic_energy_and_motion": "As 58%, Se 42%; stretches As–Se"}, {"frequency_cm-1": 223, "symmetry": "Ag", "allowed_in": "Raman", "gruneisen_parameter": -0.1, "slope_cm-1_per_GPa": -1.0, "kinetic_energy_and_motion": "As 54%, Se 46%; stretches As–Se"}, {"frequency_cm-1": 233, "symmetry": "Ag", "allowed_in": "Raman", "gruneisen_parameter": -0.15, "slope_cm-1_per_GPa": -1.5, "kinetic_energy_and_motion": "As 65%, Se 35%; stretches As–Se"}, {"frequency_cm-1": 247, "symmetry": "Bu", "allowed_in": "infrared", "gruneisen_parameter": -0.12, "slope_cm-1_per_GPa": -1.2, "kinetic_energy_and_motion": "As 61%, Se 39%; stretches As–Se"}, {"frequency_cm-1": 249, "symmetry": "Ag", "allowed_in": "Raman", "gruneisen_parameter": -0.16, "slope_cm-1_per_GPa": -1.6, "kinetic_energy_and_motion": "As 60%, Se 40%; stretches As–Se"}, {"frequency_cm-1": 251, "symmetry": "Bu", "allowed_in": "infrared", "gruneisen_parameter": 0.02, "slope_cm-1_per_GPa": 0.2, "kinetic_energy_and_motion": "As 60%, Se 40%; stretches As–Se"}], "bulk_modulus_GPa": 24, "percent_change_of_axes_for_1_percent_of_volume": {"a": 0.54, "b": 0.06, "c": 0.38}}, "measured": ["Measured on As2Se3 (amorphous): bulk modulus 14 GPa (adiabatic).", "Measured on As2Se3 (amorphous): bulk modulus 14.038 GPa (298 K, isothermal, ultrasonic interferometry)."], "structure": {"cell": {"a": 13.679, "b": 3.734, "c": 9.503, "beta": 94.74}, "sites": [["As", "4i", 0.1154, 0, 0.4328], ["As", "4i", 0.2955, 0, 0.8623], ["Se", "4i", 0.1309, 0, 0.9661], ["Se", "4i", 0.2728, 0, 0.3346], ["Se", "4i", 0.4665, 0, 0.7111]], "relaxed_in": "r²SCAN+rVV10", "starting_structure": "a measured one from the Crystallography Open Database"}, "ground_state": {"method": "r²SCAN+rVV10", "program": "dft", "energy_above_hull_meV_per_atom": 14, "magnetic_order": "none"}, "notes_on_the_results": {"notes": ["A separate calculation of its harmonic spectrum, by frozen waves, found no imaginary mode at its own wavevectors.", "The remaining notes are on the crystal's structure and ground state.", "The crystal lies 14 meV per atom above another structure of this formula, a measured one (COD 9011471) in space group P2_1/c, whose strongest bonds, judged by their lengths, form layers.", "At its size, the gap in r²SCAN+rVV10 is typically 20 to 40% too narrow, by our tests, and can be under half the real one."]}, "run_times": {"this_property": ["r²SCAN+rVV10 relaxation in a fixed cell, 9 runs (10 atoms, 160 k-points): from 20 s (5 steps) to 35 s (8 steps) on 16 vCPUs, summing to 3.8 min.", "r²SCAN+rVV10 finite-difference Γ-point phonons with their ground state, 4 runs (10 atoms): from 1.7 min (108 k-points) to 8.4 min (432 k-points) on 16 vCPUs (AMD EPYC), summing to 23 min.", "Together these used 7.1 vCPU-hours."]}}